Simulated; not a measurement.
{"material": "amorphous Hf₉₂Al₈ oxide", "family": "amorphous high-κ oxides", "design": {"base": "Hf", "second": "Al", "second_percent": 8, "third": null, "third_percent": 0, "fourth": null, "fourth_percent": 0, "nitrogen": 0}, "nominal_atomic_percent": {"Al": 2.7, "Hf": 31.08, "O": 66.22}, "method": "One cell of this glass, which learned potentials quenched from the melt and DFT then relaxed. One cell's values scatter about the glass's. Springs kept the hot anions from pairing. So fast a quench leaves more disorder than a real glass has, and the composition may really crystallise or unmix. VASP then calculated the cells in r²SCAN+rVV10 at one k-point, without spin. A learned potential proposes how the ions follow a strain or a field, and directions in which it slides are pinned. That can leave one cell's modulus a fifth too high. The moduli are Voigt's averages, an upper bound. Neighbours are counted within 1.32 times the cation's usual distance to its three nearest anions, and their means are over the cations. The mean bond length averages each kind of bond's median. The formation energy is from the elements' crystals and molecules, with no correction. The electrons' responses are plain r²SCAN's. The spectrum is of independent electrons on a finer mesh, with the empty bands raised by HSE06's shift. Tauc's line is fitted where α is 30,000 to 200,000 per cm, and no gap is given where it ends well below the cells' lowest transitions. The index is at 633 nm, from ε∞ in a finite field, with that spectrum's dispersion.", "check_against_measurements": {"summary": "Against measurements on dense films and bulk glasses of oxides and oxynitrides, this method's mean error, and its root-mean-square error in a change, were: density 1% low and 5% (45 cases); Young's modulus 18% low and 21% (29 cases); index 1% high and 3% (34 cases); dielectric constant κ 3% low and 37% (76 cases); Tauc gap 13% low and 23% (31 cases, and 1 with no value). Over amorphous materials of all sorts, they were 1% high and 2% for 50 bond lengths, and 1% high and 13% for 53 coordination numbers. No formation energy or thermal conductivity was compared.", "properties": {"density": {"bar": "met", "least_change_taken_as_resolved": "12%"}, "Young's modulus": {"bar": "missed, with an error in a change of 21% (23% among films), against a bar of 11% and 64% for predicting no change", "least_change_taken_as_resolved": "26%"}, "refractive index": {"bar": "missed, with an error in a change of 4.1% among films, against a bar of 3.5% and 19% for predicting no change", "least_change_taken_as_resolved": "7%"}, "dielectric constant κ": {"bar": "missed, with an error in a change of 37% (45% among films), against a bar of 15% and 90% for predicting no change", "least_change_taken_as_resolved": "57%"}, "Tauc gap": {"bar": "missed, with an error in a change of 23%, against a bar of 9% and 39% for predicting no change", "least_change_taken_as_resolved": "26%"}, "mean bond length": {"bar": "missed, with an error in a change of 2.7% among films, against a bar of 2% and 22% for predicting no change", "least_change_taken_as_resolved": "4%"}, "mean coordination number": {"bar": "missed, with an error in a change of 13% (15% among films), against a bar of 10% and 69% for predicting no change", "least_change_taken_as_resolved": "17%"}}}, "atoms_in_the_cell": {"Al": 4, "Hf": 30, "O": 66}, "density_g_per_cm3": 9.368, "youngs_modulus_gpa": 168.586, "mean_coordination": 6.559, "mean_bond_length_angstrom": 2.098, "formation_energy_ev_per_atom": -3.693, "static_dielectric_constant": 19.634, "refractive_index": 2.097, "tauc_gap_ev": 5.334, "bulk_modulus_gpa": 155.338, "shear_modulus_gpa": 63.901, "electronic_dielectric_constant": 4.273, "hse06_gap_between_levels_at_gamma_ev": 5.28, "failures": [], "structure_from_the_learned_potential": {"cubic_cell_side_angstrom": 10.529, "positions_angstrom": {"Al": [[1.991, 9.29, 7.377], [3.137, 8.835, 3.674], [4.872, 7.659, 6.127], [8.332, 5.982, 8.147]], "Hf": [[8.719, 9.057, 0.62], [4.613, 0.479, 6.149], [6.209, 9.146, 3.91], [9.686, 0.349, 8.635], [10.425, 3.54, 9.801], [1.148, 0.533, 1.073], [2.459, 5.217, 0.995], [9.12, 8.791, 5.773], [7.528, 1.76, 0.612], [5.34, 4.671, 2.143], [6.475, 2.548, 4.15], [5.507, 4.078, 9.452], [2.108, 1.808, 7.997], [4.651, 0.692, 9.639], [9.945, 3.57, 2.992], [7.908, 5.784, 4.812], [2.506, 3.959, 4.4], [0.662, 7.526, 10.063], [8.106, 5.516, 0.646], [10.458, 7.035, 2.819], [7.222, 1.854, 7.718], [9.159, 0.214, 3.222], [5.559, 8.175, 0.911], [6.864, 8.965, 8.336], [10.041, 3.583, 6.261], [1.581, 0.902, 4.485], [1.523, 6.838, 5.686], [3.681, 7.218, 8.979], [4.886, 4.699, 6.417], [4.15, 0.932, 2.316]], "O": [[7.865, 10.191, 4.598], [9.139, 1.962, 7.062], [7.594, 7.754, 4.598], [2.945, 9.981, 5.222], [3.488, 5.003, 2.834], [0.838, 0.204, 7.492], [8.768, 2.262, 9.473], [9.283, 3.782, 1.034], [4.487, 9.238, 2.364], [6.405, 1.622, 5.924], [6.525, 4.587, 3.834], [8.915, 5.565, 2.874], [1.378, 3.646, 0.523], [0.95, 4.944, 5.773], [6.038, 6.167, 5.862], [3.271, 5.541, 5.539], [4.079, 6.877, 0.419], [8.358, 10.074, 7.244], [9.202, 0.477, 1.079], [5.252, 2.678, 2.569], [9.948, 6.947, 4.872], [9.758, 8.93, 9.299], [2.088, 8.535, 9.035], [9.596, 8.859, 2.692], [1.355, 6.872, 1.362], [0.973, 4.804, 3.021], [7.102, 9.149, 2.02], [2.626, 1.935, 6.063], [4.215, 4.268, 0.439], [8.173, 7.581, 7.396], [7.715, 10.491, 9.717], [4.284, 5.269, 8.296], [0.667, 9.264, 0.702], [0.554, 8.32, 6.686], [2.783, 2.183, 3.319], [5.676, 9.29, 6.02], [3.096, 7.79, 6.816], [4.558, 3.282, 5.07], [2.259, 10.292, 2.829], [7.881, 1.873, 2.753], [6.783, 3.844, 0.779], [0.604, 2.77, 4.724], [7.223, 7.99, 10.146], [0.694, 1.411, 9.761], [4.551, 7.88, 4.356], [5.814, 0.314, 7.931], [3.335, 0.029, 7.838], [1.989, 6.026, 9.577], [5.696, 0.757, 0.924], [4.863, 9.149, 9.809], [5.385, 7.63, 7.894], [6.291, 3.635, 7.503], [9.438, 7.108, 0.859], [6.452, 6.343, 1.602], [8.695, 3.593, 4.618], [1.77, 7.661, 3.875], [0.223, 1.528, 2.69], [8.664, 5.072, 6.669], [9.633, 5.493, 9.364], [10.409, 10.322, 4.804], [5.254, 0.542, 4.049], [7.097, 5.429, 9.328], [3.809, 2.435, 8.815], [3.088, 0.807, 0.513], [0.752, 3.358, 7.951], [6.208, 2.156, 9.541]]}}, "structure_relaxed_by_dft": {"cubic_cell_side_angstrom": 10.494, "positions_angstrom": {"Al": [[1.985, 9.254, 7.367], [3.126, 8.802, 3.651], [4.858, 7.632, 6.107], [8.3, 5.971, 8.117]], "Hf": [[8.72, 9.026, 0.619], [4.607, 0.513, 6.12], [6.188, 9.112, 3.9], [9.659, 0.341, 8.607], [10.397, 3.541, 9.77], [1.136, 0.528, 1.069], [2.439, 5.194, 1.017], [9.088, 8.765, 5.75], [7.519, 1.776, 0.611], [5.315, 4.661, 2.148], [6.462, 2.534, 4.142], [5.472, 4.047, 9.412], [2.099, 1.806, 7.986], [4.65, 0.688, 9.615], [9.88, 3.545, 2.976], [7.881, 5.766, 4.812], [2.485, 3.938, 4.4], [0.63, 7.457, 9.997], [8.057, 5.519, 0.644], [10.428, 6.979, 2.811], [7.218, 1.828, 7.698], [9.114, 0.2, 3.205], [5.555, 8.16, 0.907], [6.837, 8.936, 8.307], [10.012, 3.562, 6.244], [1.559, 0.899, 4.46], [1.516, 6.812, 5.668], [3.664, 7.178, 8.955], [4.877, 4.671, 6.394], [4.135, 0.938, 2.307]], "O": [[7.832, 10.164, 4.594], [9.141, 1.931, 7.034], [7.573, 7.732, 4.565], [2.956, 9.967, 5.174], [3.464, 4.975, 2.841], [0.845, 0.195, 7.474], [8.745, 2.27, 9.428], [9.231, 3.767, 1.011], [4.479, 9.215, 2.36], [6.422, 1.599, 5.902], [6.467, 4.575, 3.855], [8.858, 5.521, 2.868], [1.361, 3.608, 0.561], [0.958, 4.916, 5.763], [6.032, 6.151, 5.858], [3.271, 5.522, 5.519], [4.07, 6.863, 0.428], [8.318, 10.053, 7.22], [9.191, 0.495, 1.058], [5.233, 2.677, 2.56], [9.91, 6.91, 4.862], [9.703, 8.866, 9.235], [2.078, 8.487, 9.012], [9.588, 8.822, 2.689], [1.356, 6.869, 1.336], [0.943, 4.817, 3.004], [7.104, 9.152, 2.017], [2.564, 1.95, 6.037], [4.186, 4.265, 0.44], [8.133, 7.554, 7.347], [7.693, 10.458, 9.685], [4.261, 5.244, 8.256], [0.607, 9.244, 0.657], [0.547, 8.29, 6.672], [2.767, 2.177, 3.303], [5.654, 9.267, 6.0], [3.081, 7.772, 6.786], [4.543, 3.198, 5.099], [2.243, 10.249, 2.794], [7.883, 1.894, 2.738], [6.744, 3.845, 0.78], [0.583, 2.776, 4.678], [7.214, 7.941, 10.118], [0.7, 1.426, 9.717], [4.538, 7.848, 4.339], [5.794, 0.317, 7.9], [3.323, 0.035, 7.809], [1.978, 5.963, 9.539], [5.69, 0.762, 0.934], [4.871, 9.124, 9.769], [5.361, 7.602, 7.87], [6.277, 3.61, 7.471], [9.411, 7.074, 0.885], [6.428, 6.34, 1.62], [8.644, 3.576, 4.614], [1.759, 7.635, 3.857], [0.223, 1.506, 2.689], [8.646, 5.044, 6.661], [9.617, 5.527, 9.331], [10.364, 10.283, 4.792], [5.254, 0.555, 4.028], [7.069, 5.403, 9.285], [3.831, 2.439, 8.752], [3.081, 0.812, 0.495], [0.755, 3.363, 7.926], [6.204, 2.143, 9.514]]}}, "run_times": ["melt and quench on the learned potential PET-MAD-S 1.6, 6 runs (98 to 101 atoms): 3,828 to 4,053 s each on 4 vCPUs (Intel Xeon).", "r²SCAN+rVV10 relaxation in VASP, 6 runs (98 to 101 atoms): 263 to 586 s each on 16 vCPUs (AMD EPYC, Intel Xeon).", "r²SCAN response to a field in VASP, 4 runs (98 to 101 atoms): 822 to 1,062 s each on 16 vCPUs (Intel Xeon).", "r²SCAN+rVV10 force constants in VASP, 4 runs (98 to 101 atoms): 561 to 976 s each on 16 vCPUs (AMD EPYC, Intel Xeon).", "r²SCAN+rVV10 elastic constants in VASP, 6 runs (98 to 101 atoms): 730 to 1,190 s each on 16 vCPUs (Intel Xeon).", "HSE06 levels in VASP, 4 runs (98 to 101 atoms): 156 to 300 s each on 16 vCPUs (AMD EPYC, Intel Xeon).", "r²SCAN optical spectrum in VASP, 4 runs (98 to 101 atoms): 431 to 806 s each on 16 vCPUs (AMD EPYC, Intel Xeon)."]}